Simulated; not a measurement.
{"series": "Loss of Cl from GaClₙ(NH2)₃₋ₙ as a radical, in the gas", "what_changes": "the number of Cl ligands, n", "about": "These values are gathered from the members' own records, and the series may have further members that aren't given here. A pair of members is compared in the methods that have both. The methods disagree on it if two put it in opposite orders, each by more than any stated margin, and it's otherwise too close to tell if one is within that margin. Signs are counted likewise. A percentage is null where the mean size is within the margin. Agreement between methods doesn't show that they're right.", "quantities": [{"quantity": "the reaction's enthalpy at 298 K, in kJ/mol", "methods_and_checks": ["Single points, in Gaussian bases, on PBE0-D3(BJ) structures, with shared vibrational and spin–orbit terms. CCSD(T) is in a triple-zeta basis, with MP2's correction to quadruple zeta. A member may never have been made. The check that follows covers only the members that are marked as within it. On 36 measured main-group bond enthalpies (nearly all to H, halogens or alkyls, and none of them to Ga or In), ωB97M-V is off by a mean of 10 kJ/mol (3.1%), and passes the marks that were set beforehand."], "members": [{"member": "GaCl(NH2)2", "ωB97M-V": 444.4, "PBE0-D3(BJ)": 438.3, "r²SCAN-D4": 436.8, "ωB97M(2)": 444.3, "CCSD(T)": 442.9}, {"member": "GaCl2(NH2)", "ωB97M-V": 422.9, "PBE0-D3(BJ)": 417.4, "r²SCAN-D4": 417.0, "ωB97M(2)": 424.2, "CCSD(T)": 423.3}], "agreement": {"margin": 4.0, "all methods": {"on_each_member's_sign": {"agree": 2, "disagree": 0}, "on_each_pair's_order": {"agree": 1, "disagree": 0}}, "PBE0-D3(BJ) against ωB97M-V": {"on_each_member's_sign": {"agree": 2, "disagree": 0}, "on_each_pair's_order": {"agree": 1, "disagree": 0}, "mean_difference": -5.8, "mean_absolute_difference_as_percent_of_the_mean_size": 1.3, "mean_absolute_difference_in_changes_between_members_as_percent_of_their_mean_size": 2.8}, "r²SCAN-D4 against ωB97M-V": {"on_each_member's_sign": {"agree": 2, "disagree": 0}, "on_each_pair's_order": {"agree": 1, "disagree": 0}, "mean_difference": -6.75, "mean_absolute_difference_as_percent_of_the_mean_size": 1.6, "mean_absolute_difference_in_changes_between_members_as_percent_of_their_mean_size": 7.9}, "ωB97M(2) against ωB97M-V": {"on_each_member's_sign": {"agree": 2, "disagree": 0}, "on_each_pair's_order": {"agree": 1, "disagree": 0}, "mean_difference": 0.6, "mean_absolute_difference_as_percent_of_the_mean_size": 0.2, "mean_absolute_difference_in_changes_between_members_as_percent_of_their_mean_size": 6.5}, "CCSD(T) against ωB97M-V": {"on_each_member's_sign": {"agree": 2, "disagree": 0}, "on_each_pair's_order": {"agree": 1, "disagree": 0}, "mean_difference": -0.55, "mean_absolute_difference_as_percent_of_the_mean_size": 0.2, "mean_absolute_difference_in_changes_between_members_as_percent_of_their_mean_size": 8.8}}}, {"quantity": "the length of the bond that breaks, in Å", "methods_and_checks": ["Relaxed in PBE0-D3(BJ), in the DFT code. On 33 measured gas-phase bond lengths, PBE0-D3(BJ) is off by a mean of 0.009 Å (0.5%), and passes the marks that were set beforehand."], "members": [{"member": "GaCl(NH2)2", "PBE0-D3(BJ)": 2.136}, {"member": "GaCl2(NH2)", "PBE0-D3(BJ)": 2.115}]}]}